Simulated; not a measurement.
{"formula": "Ca4Ir2Zn3", "space_group": "C2/m", "property": "Bader charges", "method": {"name": "r²SCAN, with Bader's analysis of the density", "program": "our DFT code", "known_error": "In our tests on over 100 crystals, our DFT code's and VASP's mean charges of an element differed by 0.01 e in the median, and by about 0.3 e at most, in perchlorates, where our DFT code's match a calculation with all the electrons."}, "notes": ["Sites are numbered by element in the order of the structure's list, and are given only where an element's atoms differ by 0.05 e or more.", "A Bader charge is not an oxidation state: in a salt it's usually smaller, and in an alloy it also counts how the atoms share the space.", "Our own script averages the atoms' charges, and gives any maximum of the density on a bond between two like atoms of a non-metal or metalloid to those atoms.", "Electrons between the atoms, as in an electride, count as an atom's unless the density has a maximum there.", "The values leave out spin–orbit coupling."], "structure": {"cell": {"a": 15.587, "b": 4.061, "c": 7.002, "beta": 108.92}, "sites": [["Ca", "4i", 0.2288, 0, 0.1786], ["Ca", "4i", 0.4258, 0, 0.6354], ["Ir", "4i", 0.4054, 0, 0.0546], ["Zn", "2a", 0, 0, 0], ["Zn", "4i", 0.0978, 0, 0.7358]], "relaxed_in": "r²SCAN", "starting_structure": "a calculated one from the Alexandria database"}, "values": {"mean_charges_e": {"Ca": 1.24, "Ir": -1.83, "Zn": -0.43}, "charges_of_unlike_sites_e": {"Zn1": 0.01, "Zn2": -0.65}, "mean_basin_volumes_Å3": {"Ca": 17.6, "Ir": 32.2, "Zn": 25.0}}, "ground_state": {"method": "r²SCAN", "program": "our DFT code", "energy_above_hull_meV_per_atom": 50, "magnetic_order": "none"}, "run_times": {"this_property": ["Our DFT code, r²SCAN single point with Bader charges (9 atoms, 432 k-points): 18 s on 16 vCPUs (AMD EPYC)."]}}